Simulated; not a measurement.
{"formula": "K2Cu(SO4)2·6H2O", "space_group": "P2_1/c", "property": "magnetic ground state among collinear orders", "method": {"name": "r²SCAN+U (U = 3 eV on Cu)", "program": "dft", "known_error": "It can choose the wrong order, or give one to a crystal that really has none, and on three antiferromagnets of divalent Cu in our tests, r²SCAN with a U made the strongest coupling 1.3 to 1.9 times the measured one. Its competing phases and elements may have used any of our builds. Put on one zero, their energies agreed within 0.13 meV per atom in nine of ten, but about one magnetic run in fifty ended in another state."}, "notes": ["The moments are spins alone, and a site's is that within a sphere whose radius is about 0.4 of its atom's shortest bond.", "In our tests on ten oxides and oxychlorides of divalent Cu, the gap in r²SCAN with a U missed measured ones by 0.4 eV on average, and was from 1.0 too narrow to 0.4 too wide."], "caution": "Some of these results are doubtful; see the notes after them.", "values": {"magnetic_order": "ferromagnetic", "kind_of_order_is_decided_in_this_method": false, "net_moment_μB_per_formula_unit": 1.0, "magnetisation_T": 0.036, "site_moments_μB": {"Cu": 0.78}}, "structure": {"cell": {"a": 6.15, "b": 12.008, "c": 9.016, "beta": 104.13}, "sites": [["K", "4e", 0.3422, 0.1547, 0.6229], ["Cu", "2a", 0, 0, 0], ["H", "4e", -0.0023, 0.1947, 0.8381], ["H", "4e", 0.0767, 0.6028, 0.7859], ["H", "4e", 0.0872, 0.1238, 0.243], ["H", "4e", 0.3169, 0.0884, 0.2065], ["H", "4e", 0.3184, 0.6415, 0.5326], ["H", "4e", 0.3266, 0.5582, 0.398], ["S", "4e", 0.2807, 0.6339, 0.0992], ["O", "4e", 0.0359, 0.1201, 0.809], ["O", "4e", 0.0541, 0.6658, 0.1155], ["O", "4e", 0.1633, 0.1141, 0.16], ["O", "4e", 0.2637, 0.5715, 0.956], ["O", "4e", 0.2879, 0.5638, 0.4978], ["O", "4e", 0.3936, 0.5619, 0.2301], ["O", "4e", 0.4196, 0.7354, 0.101]], "relaxed_in": "r²SCAN+U (U = 3 eV on Cu)", "starting_structure": "a measured one from the Crystallography Open Database"}, "ground_state": {"method": "r²SCAN+U", "program": "dft", "energy_above_hull_meV_per_atom": 0}, "notes_on_the_results": {"notes": ["The lowest orders that were compared lie within 1 meV per magnetic atom of each other, so in this method the crystal would order only below about 10 K, if at all, unless other pairs of spins couple more strongly.", "The magnetic order is undecided, since the lowest states are too close to rank with confidence. One of them has opposed spins and no net moment, and the values are for another.", "This is the lowest state found from seven collinear starts. With the full k-points, and relaxed only where that promised a gain, the best other state, in which the share of Cu–Cu pairs that are opposed is none at 6.15 Å and all at 7.51 Å, lies within 0.1 meV per Cu of it. The gap depends on the order: in r²SCAN+U and on the same k-points, another state, with opposed spins and no net moment, has a gap that is 0.06 eV wider.", "The electrons with a U may settle in several states, and this is the lowest that a search found in this cell."]}}